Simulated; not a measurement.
{"formula": "Mn3O4", "space_group": "I4_1/amd", "property": "the optical frequencies, with the atoms that move in each", "method": {"name": "lattice dynamics at Γ, starting from the crystal as relaxed in B3LYP", "program": "our DFT code", "run_in": "B3LYP", "as_run": ["Our DFT code calculated the vibrations at Γ by perturbation theory in B3LYP, for the relaxed crystal, in its magnetic order and averaged over that order's domains. The force constants come from a coarser k-mesh than usual, on which soft polar vibrations come out too soft."], "in_general": "The harmonic frequencies at the zone centre of the primitive cell are calculated in the ground state's own method and magnetic order, for a metal or an insulator. They leave out the longitudinal shift, anharmonicity and the rest of the zone, so they can't show that a crystal is stable. Against 15 or more crystals' measurements, r²SCAN's and HSE06's highest frequency was typically 2 or 3% off, more if soft. Our DFT code gives the force constants, or VASP the forces on displaced atoms, from which our own scripts take them. The scripts impose the crystal's symmetry and the acoustic sum rule, and find the modes."}, "notes": ["Our DFT code calculated the vibrations at Γ by perturbation theory in B3LYP, for the relaxed crystal, in its magnetic order and averaged over that order's domains. The force constants come from a coarser k-mesh than usual, on which soft polar vibrations come out too soft."], "structure": {"origin_choice": 2, "cell": {"a": 5.789, "c": 9.639}, "sites": [["Mn", "4a", 0, 0.75, 0.125], ["Mn", "8d", 0, 0, 0.5], ["O", "16h", 0, 0.0298, 0.256]], "relaxed_in": "B3LYP", "starting_structure": "a measured one from the Crystallography Open Database"}, "values": {"lowest_optical_vibration_at_Γ_in_cm⁻¹": 126, "highest_vibration_at_Γ_without_the_longitudinal_shift_in_cm⁻¹": 658}, "notes_on_the_results": {"notes": ["Optical vibrations at Γ in cm⁻¹, each with the element that has the largest share of its kinetic energy: 126 (×2, 85% Mn), 159 (×2, 94% Mn), 170 (92% Mn), 172 (×2, 85% Mn), 176 (79% Mn), 177 (95% Mn), 223 (×2, 56% O), 227 (83% Mn), 269 (71% O), 276 (93% Mn), 278 (×2, 90% O), 308 (100% O), 348 (80% O), 354 (×2, 58% O), 376 (100% O), 386 (52% Mn), 389 (86% Mn), 391 (100% O), 455 (83% O), 461 (54% O), 466 (×2, 68% O), 467 (×2, 95% O), 505 (93% O), 579 (×2, 100% O), 581 (82% O), 587 (×2, 69% O), 624 (99% O), 629 (90% O), 658 (100% O). In a polar crystal these are the transverse frequencies.", "Each element's frequency in cm⁻¹, if one of its atoms moved in every primitive cell, all in step, with the other atoms held, as a root mean square over sites and directions: Mn 276 and O 449. The root mean square of all the frequencies at Γ, with the three acoustic ones as zero, is 385 cm⁻¹."]}, "run_times": {"this_calculation": ["Our DFT code, B3LYP DFPT Γ-point phonons with their ground state (14 atoms, 3×3×3 k-mesh, spin-polarised): 83 min on 16 vCPUs (Intel Xeon)."]}}